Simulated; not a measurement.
{"formula": "Hf2ZrRu5B2", "space_group": "P4/mbm", "property": "electric field gradients and quadrupole couplings", "method": {"name": "r²SCAN", "program": "dft", "known_error": "In our tests on 74 crystals, 83 quadrupole couplings of various elements lay typically 10% from the measured ones, and within 25% four times in five, though small ones can be far off."}, "notes": ["The gradients are for atoms at rest. Vzz is the tensor's principal value of largest size. A coupling is the size of eQVzz/h, for the isotope's tabulated quadrupole moment Q (Stone, IAEA, INDC(NDS)-0833, 2021). A site's number counts its element's sites in the structure's order.", "Spin–orbit coupling is left out, which can move the gradients at and beside Hf. In our tests it moved some heavy elements' by next to nothing, and Bi's in Bi₂Se₃ by over half."], "caution": "Some of these results are doubtful; see the notes after them.", "structure": {"cell": {"a": 9.465, "c": 3.116}, "sites": [["Hf", "4g", 0.1752, 0.6752, 0], ["Zr", "2a", 0, 0, 0], ["Ru", "2c", 0, 0.5, 0.5], ["Ru", "8j", 0.0726, 0.2209, 0.5], ["B", "4g", 0.3784, 0.8784, 0]], "relaxed_in": "r²SCAN", "starting_structure": "a calculated one from the Alexandria database"}, "values": {"sites": {"Hf": {"Vzz_1e21_V_per_m2": 5.9, "asymmetry": 0.5, "isotope": "177Hf", "quadrupole_coupling_size_MHz": 481, "highest_NQR_line_MHz": 100}, "Zr": {"Vzz_1e21_V_per_m2": -0.22, "asymmetry": 0.0, "isotope": "91Zr", "quadrupole_coupling_size_MHz": 0.942, "highest_NQR_line_MHz": 0.283}, "Ru1": {"Vzz_1e21_V_per_m2": -8.43, "asymmetry": 0.4, "isotope": "101Ru", "quadrupole_coupling_size_MHz": 93.7, "highest_NQR_line_MHz": 27.3}, "Ru2": {"Vzz_1e21_V_per_m2": 2.05, "asymmetry": 0.99, "isotope": "101Ru", "quadrupole_coupling_size_MHz": 22.8, "highest_NQR_line_MHz": 6.03}, "B": {"Vzz_1e21_V_per_m2": 0.09, "asymmetry": 0.04, "Vzz_axis": "at right angles to c", "isotope": "11B", "quadrupole_coupling_size_MHz": 0.092, "highest_NQR_line_MHz": 0.046}}}, "ground_state": {"method": "r²SCAN", "program": "dft", "energy_above_hull_meV_per_atom": 24, "magnetic_order": "none"}, "notes_on_the_results": {"notes": ["Among the atoms of B, Vzz lies along 2 different directions.", "By Löwdin's projections, B's p orbital along the axis of Vzz holds 0.87 electrons, and the two across it 0.85 each on average. These counts move charge from anions to cations, so they compare only between sites with like neighbours, and to about 0.03 electron. In our tests an imbalance of under 0.2 electron followed the gradient poorly.", "At Hf, Zr, Ru1 and Ru2, a coarser mesh of k-points may change the gradient by up to a quarter, or by 0.04 × 10²¹ V/m² where it is small.", "Where the asymmetry is near 1, Vzz's sign and axis say little."]}, "run_times": {"this_property": ["r²SCAN single point with electric field gradients, 2 runs (20 atoms): 23 s (324 k-points) and 41 s (650 k-points) on 16 vCPUs (Intel Xeon).", "r²SCAN single point (20 atoms, 324 k-points): 43 s on 16 vCPUs (Intel Xeon).", "Together these used 29 vCPU-minutes."]}}